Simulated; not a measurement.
{"material": "amorphous Ga₅Hf₅Te₉₀ oxide", "family": "optical oxide films and glasses", "design": {"base": "Te", "second": "Hf", "second_percent": 5, "third": "Ga", "third_percent": 5, "fourth": null, "fourth_percent": 0}, "nominal_atomic_percent": {"Ga": 1.68, "Hf": 1.68, "O": 66.39, "Te": 30.25}, "method": "One cell of this glass, which learned potentials quenched from the melt and DFT then relaxed. One cell's values scatter about the glass's. Springs kept the hot anions from pairing. So fast a quench leaves more disorder than a real glass has, and the composition may really crystallise or unmix. VASP then calculated the cells in r²SCAN+rVV10 at one k-point, without spin. A cell counts as relaxed if no force is over 0.15 eV/Å. A learned potential proposes how the ions follow a strain or a field, and directions in which it slides are pinned. That can leave one cell's modulus a fifth too high. The moduli are Voigt's averages, an upper bound. Neighbours are counted within 1.32 times the cation's usual distance to its three nearest anions, and their means are over the cations. The mean bond length averages each kind of bond's median. The formation energy is from the elements' crystals and molecules, whose runs had their own cutoff and k-meshes, with no correction. The electrons' responses are plain r²SCAN's. The spectrum is of independent electrons on a finer mesh, with the empty bands raised by HSE06's shift. Tauc's line is fitted where α is 30,000 to 200,000 per cm, and no gap is given where it ends well below the cells' lowest transitions. The index is at 633 nm, from ε∞ in a finite field, with that spectrum's dispersion.", "check_against_measurements": {"summary": "Against measurements on dense films and bulk glasses of oxides and oxynitrides, this method's mean error, and its root-mean-square error in a change, were: density 1% low and 5% (45 cases); Young's modulus 18% low and 21% (29 cases); index 1% high and 3% (34 cases); dielectric constant κ 3% low and 37% (76 cases); Tauc gap 13% low and 23% (31 cases, and 1 with no value). Over amorphous materials of all sorts, they were 1% high and 2% for 50 bond lengths, and 1% high and 13% for 53 coordination numbers. No formation energy or thermal conductivity was compared.", "properties": {"density": {"bar": "met", "least_change_taken_as_resolved": "12%"}, "Young's modulus": {"bar": "missed, with an error in a change of 21% (23% among films), against a bar of 11% and 64% for predicting no change", "least_change_taken_as_resolved": "26%"}, "refractive index": {"bar": "missed, with an error in a change of 4.1% among films, against a bar of 3.5% and 19% for predicting no change", "least_change_taken_as_resolved": "7%"}, "dielectric constant κ": {"bar": "missed, with an error in a change of 37% (45% among films), against a bar of 15% and 90% for predicting no change", "least_change_taken_as_resolved": "57%"}, "Tauc gap": {"bar": "missed, with an error in a change of 23%, against a bar of 9% and 39% for predicting no change", "least_change_taken_as_resolved": "26%"}, "mean bond length": {"bar": "missed, with an error in a change of 2.7% among films, against a bar of 2% and 22% for predicting no change", "least_change_taken_as_resolved": "4%"}, "mean coordination number": {"bar": "missed, with an error in a change of 13% (15% among films), against a bar of 10% and 69% for predicting no change", "least_change_taken_as_resolved": "17%"}}}, "atoms_in_the_cell": {"Ga": 2, "Hf": 2, "O": 67, "Te": 30}, "density_g_per_cm3": 5.618, "youngs_modulus_gpa": 41.065, "mean_coordination": 4.0, "mean_bond_length_angstrom": 1.958, "formation_energy_ev_per_atom": -1.288, "static_dielectric_constant": 22.049, "refractive_index": 2.148, "tauc_gap_ev": 3.288, "bulk_modulus_gpa": 33.785, "shear_modulus_gpa": 15.826, "electronic_dielectric_constant": 4.347, "hse06_gap_between_levels_at_gamma_ev": 3.524, "failures": [], "structure_from_the_learned_potential": {"cubic_cell_side_angstrom": 11.571, "positions_angstrom": {"Ga": [[3.738, 5.932, 0.289], [7.635, 10.14, 6.799]], "Hf": [[7.693, 7.506, 4.47], [2.407, 5.705, 5.229]], "O": [[1.878, 1.415, 6.35], [11.055, 1.891, 9.319], [5.956, 3.376, 4.294], [6.706, 10.434, 2.064], [3.475, 5.243, 10.07], [5.555, 10.463, 11.059], [3.217, 3.719, 5.815], [2.901, 7.575, 4.581], [0.768, 2.701, 2.674], [10.002, 3.851, 3.029], [1.753, 0.636, 10.454], [7.268, 9.763, 8.559], [5.828, 6.266, 8.435], [2.485, 4.488, 3.501], [10.502, 7.263, 8.386], [9.274, 2.52, 5.399], [4.382, 1.25, 5.148], [6.086, 10.84, 6.031], [10.583, 0.233, 11.205], [6.715, 2.167, 6.533], [4.601, 5.69, 4.52], [10.888, 5.652, 11.124], [7.921, 1.855, 2.768], [0.865, 6.42, 6.438], [0.3, 9.776, 10.618], [1.587, 7.529, 9.023], [8.488, 6.161, 9.864], [9.73, 10.783, 8.937], [5.056, 3.377, 8.902], [7.734, 8.799, 11.436], [11.459, 2.923, 0.526], [6.372, 3.338, 0.664], [0.662, 6.091, 3.827], [5.766, 8.289, 4.639], [8.239, 8.719, 5.912], [3.539, 6.122, 6.965], [0.401, 10.992, 1.785], [2.913, 10.171, 0.484], [2.662, 0.308, 2.735], [4.027, 1.255, 0.328], [0.019, 1.142, 4.508], [4.883, 8.674, 7.26], [1.016, 4.108, 10.232], [3.814, 7.651, 11.055], [5.543, 5.853, 0.677], [10.285, 10.379, 4.16], [7.491, 0.989, 8.932], [8.412, 5.426, 0.795], [7.612, 4.369, 8.208], [0.444, 3.687, 5.326], [9.225, 11.226, 1.694], [4.003, 9.623, 3.147], [1.51, 10.279, 4.512], [2.492, 6.584, 1.588], [9.02, 2.547, 0.529], [2.797, 9.642, 9.586], [5.417, 1.311, 2.608], [2.928, 4.184, 0.838], [6.91, 6.901, 2.639], [10.139, 4.824, 7.607], [8.666, 0.109, 6.45], [9.56, 6.591, 4.225], [2.33, 3.233, 8.263], [7.279, 5.645, 5.316], [3.823, 11.36, 7.684], [8.642, 8.782, 3.051], [10.853, 7.27, 1.734]], "Te": [[11.037, 7.56, 3.573], [1.462, 4.982, 1.959], [3.693, 1.823, 2.056], [6.196, 1.46, 4.629], [3.537, 11.275, 10.508], [4.431, 7.684, 3.461], [8.826, 6.152, 7.968], [10.115, 4.129, 4.973], [5.676, 4.692, 5.708], [7.3, 1.734, 1.0], [0.088, 11.557, 9.512], [6.123, 9.143, 0.717], [10.679, 10.187, 0.685], [10.765, 3.49, 10.408], [8.045, 10.916, 9.812], [6.245, 4.65, 9.528], [10.457, 2.192, 2.039], [4.127, 7.241, 8.332], [11.547, 11.018, 5.351], [2.023, 8.39, 10.821], [9.482, 6.803, 11.521], [2.851, 3.425, 10.103], [3.503, 2.183, 7.022], [8.418, 1.788, 7.311], [2.171, 10.038, 2.514], [4.292, 10.27, 6.267], [6.812, 5.144, 1.878], [1.603, 2.357, 4.47], [0.46, 6.1, 8.245], [8.305, 10.608, 3.245]]}}, "structure_relaxed_by_dft": {"cubic_cell_side_angstrom": 11.684, "positions_angstrom": {"Ga": [[3.766, 5.958, 0.303], [7.668, 10.273, 6.835]], "Hf": [[7.769, 7.61, 4.475], [2.455, 5.763, 5.283]], "O": [[1.89, 1.482, 6.438], [11.177, 1.852, 9.535], [6.099, 3.462, 4.327], [6.828, 10.657, 2.035], [3.455, 5.25, 10.207], [5.53, 10.545, 11.224], [3.142, 3.797, 5.927], [2.947, 7.6, 4.558], [0.735, 2.722, 2.758], [10.087, 3.907, 3.032], [1.741, 0.576, 10.585], [7.321, 9.936, 8.619], [5.876, 6.371, 8.492], [2.501, 4.53, 3.561], [10.672, 7.331, 8.4], [9.343, 2.56, 5.368], [4.435, 1.389, 5.202], [6.105, 10.957, 6.068], [10.691, 0.183, 11.363], [6.807, 2.203, 6.554], [4.652, 5.713, 4.575], [10.966, 5.692, 11.209], [7.994, 1.874, 2.743], [0.936, 6.428, 6.543], [0.298, 9.864, 10.767], [1.607, 7.585, 9.107], [8.618, 6.314, 9.91], [9.807, 10.872, 9.097], [5.142, 3.499, 8.927], [7.84, 9.043, 11.501], [11.564, 2.946, 0.584], [6.503, 3.369, 0.593], [0.652, 6.116, 3.903], [5.815, 8.322, 4.617], [8.245, 8.848, 5.922], [3.615, 6.244, 7.001], [0.466, 11.122, 1.809], [2.911, 10.247, 0.532], [2.764, 0.233, 2.829], [3.974, 1.22, 0.393], [0.039, 1.095, 4.571], [4.942, 8.765, 7.303], [1.02, 4.086, 10.387], [3.799, 7.672, 11.163], [5.582, 5.88, 0.69], [10.382, 10.456, 4.195], [7.607, 1.032, 8.942], [8.438, 5.476, 0.709], [7.699, 4.489, 8.248], [0.381, 3.666, 5.362], [9.379, 11.339, 1.758], [4.041, 9.634, 3.124], [1.493, 10.339, 4.518], [2.516, 6.584, 1.622], [9.148, 2.551, 0.543], [2.826, 9.711, 9.748], [5.431, 1.425, 2.635], [2.942, 4.184, 0.885], [7.053, 6.907, 2.635], [10.276, 4.89, 7.723], [8.739, 0.121, 6.499], [9.68, 6.737, 4.347], [2.352, 3.294, 8.395], [7.353, 5.743, 5.346], [3.9, 11.449, 7.785], [8.633, 8.914, 3.055], [10.872, 7.174, 1.79]], "Te": [[11.168, 7.576, 3.582], [1.509, 4.987, 2.002], [3.671, 1.803, 2.118], [6.22, 1.538, 4.646], [3.533, 11.349, 10.694], [4.474, 7.737, 3.449], [8.98, 6.235, 8.033], [10.192, 4.151, 4.977], [5.787, 4.768, 5.726], [7.403, 1.769, 0.973], [0.081, 11.609, 9.684], [6.264, 9.307, 0.753], [10.829, 10.297, 0.765], [10.883, 3.456, 10.559], [8.101, 11.074, 9.873], [6.334, 4.742, 9.56], [10.548, 2.232, 2.082], [4.198, 7.342, 8.37], [11.664, 11.063, 5.37], [2.035, 8.413, 10.897], [9.579, 6.831, 11.632], [2.842, 3.455, 10.242], [3.479, 2.298, 7.098], [8.491, 1.806, 7.329], [2.207, 10.12, 2.518], [4.328, 10.388, 6.36], [6.887, 5.186, 1.85], [1.56, 2.361, 4.54], [0.482, 6.137, 8.336], [8.403, 10.748, 3.271]]}}, "run_times": ["melt and quench on the learned potential PET-MAD-S 1.6 (with VASP's single points, to correct its pressure), 6 runs (99 to 101 atoms): 5,011 to 6,570 s each on 4 vCPUs (AMD EPYC, Intel Xeon).", "r²SCAN+rVV10 relaxation in VASP, 6 runs (99 to 101 atoms): 615 to 4,354 s each on 16 vCPUs (AMD EPYC, Intel Xeon).", "r²SCAN response to a field in VASP, 4 runs (101 atoms): 802 to 1,780 s each on 16 vCPUs (AMD EPYC, Intel Xeon).", "r²SCAN+rVV10 force constants in VASP, 4 runs (101 atoms): 1,060 to 1,456 s each on 16 vCPUs (AMD EPYC, Intel Xeon).", "r²SCAN+rVV10 elastic constants in VASP, 6 runs (99 to 101 atoms): 882 to 3,478 s each on 16 vCPUs (AMD EPYC, Intel Xeon).", "HSE06 levels in VASP, 4 runs (101 atoms): 155 to 244 s each on 16 vCPUs (AMD EPYC, Intel Xeon).", "r²SCAN optical spectrum in VASP, 4 runs (101 atoms): 380 to 1,371 s each on 16 vCPUs (AMD EPYC, Intel Xeon)."]}